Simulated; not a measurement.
{"formula": "NaYSiO4", "space_group": "Pnma", "property": "infrared spectrum", "method": {"name": "r²SCAN, from the harmonic vibrations at Γ and the Born charges", "program": "dft", "known_error": "In our tests of r²SCAN on 200 measured infrared and Raman lines of 41 crystals, half of the frequencies were within 1.6% and nine in ten within 7%, soft ones worst, but no intensity was compared with a measurement."}, "notes": ["By symmetry, the optical modes are 11Ag + 7B1g + 11B2g + 7B3g, seen in Raman spectra alone; 13B1u + 9B2u + 13B3u, seen in infrared spectra alone; and 10Au, seen in neither.", "Only a few kinds of bond are examined in naming a mode's motion, so it may also stretch others.", "The lines are at their harmonic, transverse frequencies. Stability away from Γ wasn't calculated. Intensities are areas, averaged over directions and for a mole of the formula as it's written. A relative one has the largest as 100, and is null where symmetry forbids the line. Brackets give the direction of the field that is absorbed. Only the main shares of the kinetic energy are given.", "The remaining notes are on the crystal's structure and ground state.", "The gap in r²SCAN is typically 20 to 30% too narrow, by our tests."], "caution": "Some of these results are doubtful; see the notes after them.", "structure": {"cell": {"a": 11.157, "b": 6.413, "c": 5.125}, "sites": [["Na", "4a", 0, 0, 0], ["Y", "4c", 0.2197, 0.25, 0.499], ["Si", "4c", 0.401, 0.25, 0.9367], ["O", "4c", 0.038, 0.25, 0.6698], ["O", "4c", 0.388, 0.25, 0.2498], ["O", "8d", 0.1704, 0.552, 0.2971]], "relaxed_in": "r²SCAN", "starting_structure": "a measured one from the Crystallography Open Database"}, "values": {"infrared_active_lines": 35, "strongest_line_cm-1": 800, "its_intensity_km_per_mol": 807, "total_intensity_km_per_mol": 4640, "highest_polar_longitudinal_frequency_cm-1": 1060, "lines": [{"frequency_cm-1": 89, "symmetry": "B3g", "relative_intensity": null, "raman_active": true, "kinetic_energy": "Y 74%, O 18%"}, {"frequency_cm-1": 94, "symmetry": "Ag", "relative_intensity": null, "raman_active": true, "kinetic_energy": "Y 62%, O 28%"}, {"frequency_cm-1": 107, "symmetry": "Au", "relative_intensity": null, "raman_active": false, "kinetic_energy": "Na 61%, O 17%"}, {"frequency_cm-1": 133, "symmetry": "B2u (∥ b)", "relative_intensity": 0, "raman_active": false, "kinetic_energy": "Na 79%, Y 15%"}, {"frequency_cm-1": 147, "symmetry": "B3u (∥ a)", "relative_intensity": 0, "raman_active": false, "kinetic_energy": "Na 41%, O 36%, Si 20%"}, {"frequency_cm-1": 149, "symmetry": "Ag", "relative_intensity": null, "raman_active": true, "kinetic_energy": "Y 67%, O 20%"}, {"frequency_cm-1": 150, "symmetry": "Au", "relative_intensity": null, "raman_active": false, "kinetic_energy": "O 47%, Na 34%"}, {"frequency_cm-1": 150, "symmetry": "B2g", "relative_intensity": null, "raman_active": true, "kinetic_energy": "Y 70%, O 20%"}, {"frequency_cm-1": 158, "symmetry": "B1u (∥ c)", "relative_intensity": 0, "raman_active": false, "kinetic_energy": "Y 63%, O 22%, Na 15%"}, {"frequency_cm-1": 162, "symmetry": "B1g", "relative_intensity": null, "raman_active": true, "kinetic_energy": "O 60%, Y 37%", "motion": "turns SiO₄ groups"}, {"frequency_cm-1": 166, "symmetry": "Au", "relative_intensity": null, "raman_active": false, "kinetic_energy": "Na 51%, Y 20%"}, {"frequency_cm-1": 177, "symmetry": "B3u (∥ a)", "relative_intensity": 2, "raman_active": false, "kinetic_energy": "Y 80%"}, {"frequency_cm-1": 178, "symmetry": "B2g", "relative_intensity": null, "raman_active": true, "kinetic_energy": "Y 54%, O 35%"}, {"frequency_cm-1": 180, "symmetry": "B1g", "relative_intensity": null, "raman_active": true, "kinetic_energy": "O 50%, Y 29%, Si 21%"}, {"frequency_cm-1": 181, "symmetry": "B2u (∥ b)", "relative_intensity": 13, "raman_active": false, "kinetic_energy": "Na 40%, O 29%, Y 25%"}, {"frequency_cm-1": 184, "symmetry": "B1u (∥ c)", "relative_intensity": 0, "raman_active": false, "kinetic_energy": "Na 93%"}, {"frequency_cm-1": 186, "symmetry": "B3g", "relative_intensity": null, "raman_active": true, "kinetic_energy": "O 97%", "motion": "turns SiO₄ groups"}, {"frequency_cm-1": 188, "symmetry": "B2u (∥ b)", "relative_intensity": 6, "raman_active": false, "kinetic_energy": "Na 87%"}, {"frequency_cm-1": 190, "symmetry": "B3u (∥ a)", "relative_intensity": 6, "raman_active": false, "kinetic_energy": "Na 89%"}, {"frequency_cm-1": 198, "symmetry": "B1u (∥ c)", "relative_intensity": 1, "raman_active": false, "kinetic_energy": "Na 48%, Y 40%"}, {"frequency_cm-1": 205, "symmetry": "Au", "relative_intensity": null, "raman_active": false, "kinetic_energy": "Na 63%, Y 26%"}, {"frequency_cm-1": 216, "symmetry": "B3g", "relative_intensity": null, "raman_active": true, "kinetic_energy": "O 68%, Si 20%", "motion": "shifts SiO₄ groups"}, {"frequency_cm-1": 222, "symmetry": "Ag", "relative_intensity": null, "raman_active": true, "kinetic_energy": "O 53%, Y 32%"}, {"frequency_cm-1": 225, "symmetry": "B1g", "relative_intensity": null, "raman_active": true, "kinetic_energy": "O 67%, Y 18%"}, {"frequency_cm-1": 226, "symmetry": "Au", "relative_intensity": null, "raman_active": false, "kinetic_energy": "O 58%, Na 34%", "motion": "turns SiO₄ groups"}, {"frequency_cm-1": 231, "symmetry": "B1u (∥ c)", "relative_intensity": 13, "raman_active": false, "kinetic_energy": "Na 45%, O 35%"}, {"frequency_cm-1": 237, "symmetry": "B2g", "relative_intensity": null, "raman_active": true, "kinetic_energy": "O 70%, Si 19%", "motion": "shifts SiO₄ groups"}, {"frequency_cm-1": 237, "symmetry": "B2u (∥ b)", "relative_intensity": 2, "raman_active": false, "kinetic_energy": "O 86%", "motion": "turns SiO₄ groups"}, {"frequency_cm-1": 247, "symmetry": "B3u (∥ a)", "relative_intensity": 1, "raman_active": false, "kinetic_energy": "Na 67%, O 17%"}, {"frequency_cm-1": 263, "symmetry": "B2u (∥ b)", "relative_intensity": 9, "raman_active": false, "kinetic_energy": "Na 70%, O 29%"}, {"frequency_cm-1": 269, "symmetry": "B1u (∥ c)", "relative_intensity": 4, "raman_active": false, "kinetic_energy": "O 54%, Si 21%, Y 20%"}, {"frequency_cm-1": 269, "symmetry": "Ag", "relative_intensity": null, "raman_active": true, "kinetic_energy": "O 64%, Y 22%"}, {"frequency_cm-1": 274, "symmetry": "Au", "relative_intensity": null, "raman_active": false, "kinetic_energy": "Na 53%, O 42%"}, {"frequency_cm-1": 281, "symmetry": "B3u (∥ a)", "relative_intensity": 13, "raman_active": false, "kinetic_energy": "O 73%, Y 18%", "motion": "turns SiO₄ groups"}, {"frequency_cm-1": 293, "symmetry": "B3u (∥ a)", "relative_intensity": 14, "raman_active": false, "kinetic_energy": "Na 65%, O 23%"}, {"frequency_cm-1": 296, "symmetry": "B3g", "relative_intensity": null, "raman_active": true, "kinetic_energy": "O 86%"}, {"frequency_cm-1": 299, "symmetry": "B1u (∥ c)", "relative_intensity": 24, "raman_active": false, "kinetic_energy": "Na 62%, O 30%"}, {"frequency_cm-1": 306, "symmetry": "B2g", "relative_intensity": null, "raman_active": true, "kinetic_energy": "O 65%, Y 27%", "motion": "turns SiO₄ groups"}, {"frequency_cm-1": 314, "symmetry": "Ag", "relative_intensity": null, "raman_active": true, "kinetic_energy": "O 78%"}, {"frequency_cm-1": 316, "symmetry": "B2u (∥ b)", "relative_intensity": 20, "raman_active": false, "kinetic_energy": "O 86%", "motion": "turns SiO₄ groups"}, {"frequency_cm-1": 319, "symmetry": "B1g", "relative_intensity": null, "raman_active": true, "kinetic_energy": "O 93%", "motion": "bends SiO₄ groups"}, {"frequency_cm-1": 323, "symmetry": "B2g", "relative_intensity": null, "raman_active": true, "kinetic_energy": "O 47%, Y 29%, Si 24%", "motion": "shifts SiO₄ groups"}, {"frequency_cm-1": 328, "symmetry": "B1u (∥ c)", "relative_intensity": 6, "raman_active": false, "kinetic_energy": "O 51%, Y 18%, Na 17%"}, {"frequency_cm-1": 329, "symmetry": "B3u (∥ a)", "relative_intensity": 33, "raman_active": false, "kinetic_energy": "O 61%, Y 28%", "motion": "stretches Y–O"}, {"frequency_cm-1": 339, "symmetry": "Au", "relative_intensity": null, "raman_active": false, "kinetic_energy": "O 88%"}, {"frequency_cm-1": 390, "symmetry": "B3g", "relative_intensity": null, "raman_active": true, "kinetic_energy": "O 94%", "motion": "bends SiO₄ groups"}, {"frequency_cm-1": 397, "symmetry": "B1g", "relative_intensity": null, "raman_active": true, "kinetic_energy": "O 92%", "motion": "stretches Y–O"}, {"frequency_cm-1": 401, "symmetry": "B2u (∥ b)", "relative_intensity": 10, "raman_active": false, "kinetic_energy": "O 93%", "motion": "bends SiO₄ groups"}, {"frequency_cm-1": 408, "symmetry": "Au", "relative_intensity": null, "raman_active": false, "kinetic_energy": "O 92%", "motion": "bends SiO₄ groups"}, {"frequency_cm-1": 415, "symmetry": "Ag", "relative_intensity": null, "raman_active": true, "kinetic_energy": "O 94%", "motion": "bends SiO₄ groups"}, {"frequency_cm-1": 430, "symmetry": "B2g", "relative_intensity": null, "raman_active": true, "kinetic_energy": "O 95%", "motion": "bends SiO₄ groups"}, {"frequency_cm-1": 450, "symmetry": "B1u (∥ c)", "relative_intensity": 9, "raman_active": false, "kinetic_energy": "O 98%", "motion": "bends SiO₄ groups"}, {"frequency_cm-1": 459, "symmetry": "B3u (∥ a)", "relative_intensity": 7, "raman_active": false, "kinetic_energy": "O 88%", "motion": "bends SiO₄ groups"}, {"frequency_cm-1": 465, "symmetry": "Au", "relative_intensity": null, "raman_active": false, "kinetic_energy": "O 72%, Si 23%", "motion": "bends SiO₄ groups"}, {"frequency_cm-1": 467, "symmetry": "B2u (∥ b)", "relative_intensity": 27, "raman_active": false, "kinetic_energy": "O 70%, Si 29%", "motion": "bends SiO₄ groups"}, {"frequency_cm-1": 516, "symmetry": "B1u (∥ c)", "relative_intensity": 0, "raman_active": false, "kinetic_energy": "O 77%, Si 21%", "motion": "bends SiO₄ groups"}, {"frequency_cm-1": 519, "symmetry": "B1g", "relative_intensity": null, "raman_active": true, "kinetic_energy": "O 82%", "motion": "bends SiO₄ groups"}, {"frequency_cm-1": 520, "symmetry": "B3g", "relative_intensity": null, "raman_active": true, "kinetic_energy": "O 79%, Si 20%", "motion": "bends SiO₄ groups"}, {"frequency_cm-1": 528, "symmetry": "B3u (∥ a)", "relative_intensity": 1, "raman_active": false, "kinetic_energy": "O 73%, Si 25%", "motion": "bends SiO₄ groups"}, {"frequency_cm-1": 530, "symmetry": "Ag", "relative_intensity": null, "raman_active": true, "kinetic_energy": "O 75%, Si 23%", "motion": "bends SiO₄ groups"}, {"frequency_cm-1": 553, "symmetry": "B2g", "relative_intensity": null, "raman_active": true, "kinetic_energy": "O 75%, Si 20%", "motion": "bends SiO₄ groups"}, {"frequency_cm-1": 570, "symmetry": "B1u (∥ c)", "relative_intensity": 25, "raman_active": false, "kinetic_energy": "O 76%, Si 23%", "motion": "bends SiO₄ groups"}, {"frequency_cm-1": 571, "symmetry": "Ag", "relative_intensity": null, "raman_active": true, "kinetic_energy": "O 78%, Si 22%", "motion": "bends SiO₄ groups"}, {"frequency_cm-1": 603, "symmetry": "B3u (∥ a)", "relative_intensity": 17, "raman_active": false, "kinetic_energy": "O 75%, Si 24%", "motion": "bends SiO₄ groups"}, {"frequency_cm-1": 625, "symmetry": "B2g", "relative_intensity": null, "raman_active": true, "kinetic_energy": "O 83%, Si 16%", "motion": "bends SiO₄ groups"}, {"frequency_cm-1": 800, "symmetry": "B2u (∥ b)", "relative_intensity": 100, "raman_active": false, "kinetic_energy": "O 61%, Si 39%", "motion": "stretches Si–O antisymmetrically"}, {"frequency_cm-1": 805, "symmetry": "B3g", "relative_intensity": null, "raman_active": true, "kinetic_energy": "O 58%, Si 42%", "motion": "stretches Si–O antisymmetrically"}, {"frequency_cm-1": 811, "symmetry": "Au", "relative_intensity": null, "raman_active": false, "kinetic_energy": "O 58%, Si 42%", "motion": "stretches Si–O antisymmetrically"}, {"frequency_cm-1": 818, "symmetry": "B1g", "relative_intensity": null, "raman_active": true, "kinetic_energy": "O 55%, Si 44%", "motion": "stretches Si–O antisymmetrically"}, {"frequency_cm-1": 833, "symmetry": "B1u (∥ c)", "relative_intensity": 0, "raman_active": false, "kinetic_energy": "O 96%", "motion": "stretches Si–O symmetrically"}, {"frequency_cm-1": 834, "symmetry": "B3u (∥ a)", "relative_intensity": 10, "raman_active": false, "kinetic_energy": "O 95%", "motion": "stretches Si–O"}, {"frequency_cm-1": 839, "symmetry": "Ag", "relative_intensity": null, "raman_active": true, "kinetic_energy": "O 91%", "motion": "stretches Si–O"}, {"frequency_cm-1": 851, "symmetry": "B2g", "relative_intensity": null, "raman_active": true, "kinetic_energy": "O 91%", "motion": "stretches Si–O"}, {"frequency_cm-1": 899, "symmetry": "B2g", "relative_intensity": null, "raman_active": true, "kinetic_energy": "O 62%, Si 38%", "motion": "stretches Si–O antisymmetrically"}, {"frequency_cm-1": 901, "symmetry": "Ag", "relative_intensity": null, "raman_active": true, "kinetic_energy": "O 65%, Si 35%", "motion": "stretches Si–O antisymmetrically"}, {"frequency_cm-1": 918, "symmetry": "B3u (∥ a)", "relative_intensity": 92, "raman_active": false, "kinetic_energy": "O 66%, Si 34%", "motion": "stretches Si–O antisymmetrically"}, {"frequency_cm-1": 937, "symmetry": "B1u (∥ c)", "relative_intensity": 76, "raman_active": false, "kinetic_energy": "O 57%, Si 43%", "motion": "stretches Si–O antisymmetrically"}, {"frequency_cm-1": 952, "symmetry": "Ag", "relative_intensity": null, "raman_active": true, "kinetic_energy": "O 55%, Si 45%", "motion": "stretches Si–O antisymmetrically"}, {"frequency_cm-1": 966, "symmetry": "B3u (∥ a)", "relative_intensity": 18, "raman_active": false, "kinetic_energy": "O 53%, Si 46%", "motion": "stretches Si–O antisymmetrically"}, {"frequency_cm-1": 978, "symmetry": "B2g", "relative_intensity": null, "raman_active": true, "kinetic_energy": "O 58%, Si 42%", "motion": "stretches Si–O antisymmetrically"}, {"frequency_cm-1": 1035, "symmetry": "B1u (∥ c)", "relative_intensity": 12, "raman_active": false, "kinetic_energy": "O 58%, Si 41%", "motion": "stretches Si–O antisymmetrically"}]}, "ground_state": {"method": "r²SCAN", "program": "dft", "energy_above_hull_meV_per_atom": 0, "magnetic_order": "none"}, "notes_on_the_results": {"notes": ["The second strongest line, at 918 cm⁻¹, is 92% as strong as the strongest, so a small error could make them change places.", "The Born charges, as means over directions and each element's atoms, are 1.06 for Na, 3.68 for Y, 3.05 for Si and −1.95 for O. A line's dipole needn't follow from the mean Born charges, since their principal values run from −3.06 to −1.24 for O.", "The remaining notes are on the crystal's structure and ground state.", "The crystal's relaxation began in space group Pna2_1 with 28 atoms in the primitive cell, and ended within 0.03 Å of the higher symmetry of space group Pnma.", "Learned potentials relaxed some other structures of this formula and put them higher, and DFT didn't calculate them, so one may still be lower."]}, "run_times": {"this_property": ["r²SCAN DFPT Γ-point phonons, permittivity and Born charges with their ground state (28 atoms, 24 k-points, further k-points of its own for the field's response): 1.8 min on 16 vCPUs (Intel Xeon)."]}}